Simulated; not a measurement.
{"formula": "MgO", "space_group": "Fm-3m", "property": "relaxed structure and ground state", "method": {"name": "LDA", "program": "dft", "in_general": "The crystal is relaxed with density functional theory in a plane-wave PAW code, using LDA, the local density approximation, with spin. DFT starts from a learned potential's guess (PET-MAD or PET-OMat) where that lies near the starting structure, and from the starting structure too where the guess goes far. A few collinear magnetic orders are tried wherever a moment survives, and the relaxation keeps the starting symmetry unless such an order lowers it. All this is at 0 K, for perfectly ordered crystals, without zero-point energy, spin–orbit coupling, a Hubbard U or long-range dispersion forces.", "caveats": ["Its PAW files were made for PBE, and in tests two programs' LDA formation energies typically differed by 0.01 eV per atom, and by 0.02 in oxides."]}, "values": {"volume_Å3_per_atom": 9.0, "density_g_per_cm3": 3.72, "formation_energy_eV_per_atom": -3.054, "band_gap_eV": 5.03, "least_direct_gap_eV": 5.03, "magnetic_order": "none"}, "structure": {"cell": {"a": 4.16}, "sites": [["Mg", "4a", 0, 0, 0], ["O", "4b", 0.5, 0.5, 0.5]], "relaxed_in": "LDA", "starting_structure": "a measured one from the Crystallography Open Database", "before_relaxation": {"space_group": "Fm-3m", "cell": {"a": 4.212}, "sites": [["Mg", "4a", 0, 0, 0], ["O", "4b", 0.5, 0.5, 0.5]]}}, "measured": ["Measured at 298 K: a = 4.212 Å (Fiquet et al., Physics and Chemistry of Minerals, 1999; COD 9006768). The relaxed volume is 3.7% smaller."], "notes_on_the_results": {"notes": ["Relaxed MgO: space group Fm-3m, 2 atoms in the primitive cell, 9.00 Å³ per atom, 3.72 g/cm³", "Neighbours: Mg has 6 O at 2.08 Å [MgO₆ octahedron]. O has 6 Mg at 2.08 Å. The shortest Mg–Mg distance is 2.94 Å.", "Formation energy: −3.054 eV per atom, from hcp Mg (space group P6_3/mmc) and O₂ molecules.", "Magnetism: no moments survive from a start with parallel spins.", "Band gap (LDA): 5.03 eV, direct, at Γ."]}, "run_times": {"this_calculation": ["LDA single point, 2 runs (2 atoms): 1 s (8×8×8 k-mesh, spin-polarised) and 1 s (2,000 k-points) on 4 vCPUs (Intel Xeon).", "LDA relaxation (2 atoms, 8×8×8 k-mesh, 6 steps): 2 s on 4 vCPUs (Intel Xeon).", "LDA single point with band energies, 2 runs (2 atoms, 8×8×8 k-mesh): 2 s (bands at 108 k-points) and 2 s (bands at 2 k-points) on 4 vCPUs (Intel Xeon).", "Together these used 32 vCPU-seconds."]}}